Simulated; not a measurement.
{"formula": "InMoO4F", "space_group": "C2/m", "property": "elastic stiffness", "method": {"name": "r²SCAN, from the stresses under small strains with the atoms relaxed, at 0 K", "program": "dft", "known_error": "In our tests of r²SCAN on semiconductors and insulators without moments, the bulk modulus was typically 6% from the measured one (167 crystals), and the shear modulus 4%, mostly too high (57)."}, "notes": ["The remaining notes are on the crystal's structure and ground state.", "In a wide-gap oxide of Ti, V, Nb, Ta, Mo or W, the gap in r²SCAN is typically 0 to 15% below the measured edge of absorption, by our tests."], "caution": "Some of these results are doubtful; see the notes after them.", "values": {"bulk_modulus_GPa": null, "shear_modulus_GPa": null, "young_modulus_GPa": null, "poisson_ratio": null, "elastically_stable": null, "elastic_constants_GPa": null, "density_g_per_cm3": 4.09}, "structure": {"cell": {"a": 9.12, "b": 7.111, "c": 8.346, "beta": 118.08}, "sites": [["In", "4i", 0.1782, 0, 0.1925], ["Mo", "4i", 0.3617, 0, 0.7035], ["O", "4i", 0.2234, 0, 0.468], ["O", "4i", 0.4331, 0, 0.2636], ["O", "8j", 0.1721, 0.2986, 0.1957], ["F", "4i", 0.0833, 0, 0.9089]], "relaxed_in": "r²SCAN", "starting_structure": "a calculated one from the Alexandria database"}, "ground_state": {"method": "r²SCAN", "program": "dft", "energy_above_hull_meV_per_atom": 11, "magnetic_order": "none"}, "notes_on_the_results": {"notes": ["A strain of about 1% moves atoms by up to 0.29 Å, too far for the stresses to be taken as linear in it, so there are no reliable elastic constants. The crystal is very soft along that motion, or unstable. Atoms of the site O2, counting that element's sites in the structure's order, move furthest, one of them roughly along b, under the strain ε₂ = −1%, ε₄ = +1.5% (x along a and y in the plane of a and b).", "A linear fit to the stresses all the same gives, in GPa, C₁₁ = 33.8, C₁₂ = 11.0, C₁₃ = 18.6, C₂₂ = 136, C₂₃ = 7.3, C₃₃ = 63.2, C₄₄ = −13.1, C₅₅ = 11.1, C₆₆ = 6.2, C₁₅ = 1.6, C₂₅ = −4.1, C₃₅ = 20.2, C₄₆ = 9.0 (atoms relaxed under strains of about 1%, x along a and y in the plane of a and b). By those the crystal would be mechanically unstable. These numbers may be far off, and don't count as results."]}, "run_times": {"this_property": ["r²SCAN relaxation in a fixed cell for the elastic constants, 8 runs (14 atoms, 75 k-points): from 13 s (5 steps) to 22 s (8 steps) on 16 vCPUs (AMD EPYC), summing to 2.2 min."]}}